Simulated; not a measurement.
{"material": "amorphous SiO₂/largely crystalline HfO₂ with an oxide layer of 75% Tb and 25% Y", "family": "dipole layers between amorphous silica and largely crystalline hafnia", "design": {"dopant": "Tb", "codopant": "Y", "share": 25}, "added_cations_1e14_per_cm2": {"Tb": 5.44, "Y": 1.81}, "method": "Learned potentials made this structure. NEP89 quenched the two films, and PET-MAD relaxed them, and then, with every mass set to 25 u, melted the middle of the stack at 5000 K, held it at 3200 K for 4.5 ps, cooled it to 1400 K in 9 ps and then to 100 K, and relaxed it. r²SCAN in our DFT code at 500 eV (PAW, Γ point, dipole correction) then relaxed it for up to 12 steps, towards 0.12 eV/Å. Atoms tagged 0 stayed where the potentials put them, and those tagged 2 moved as one body. The undoped stacks' and crystalline oxides' values were calculated beforehand in our DFT code, with the same PAW files. A threshold shift is the vacuum step of a blank, which is the same stack with a layer of HfO₂, less this stack's. The learned potential is poor for open 4f shells, so it melted Y in place of Tb, and only the DFT relaxation tells the two apart. There Tb is trivalent, with its 4f electrons held in the core, so their levels are left out of the gap.", "check_against_measurements": "This method missed its check: for six elements, differences between mean shifts were 0.32 V off, where 0.25 was allowed and predicting no change gives 0.44. That supports a large change's direction, and not its size. The other quantities are unchecked. No measured shift was compared for Tb. Measured with Y alone, in other stacks: −0.14 V for 0.1 nm of its oxide, and −0.22 V for 0.7 nm (Zheng et al., IEEE Transactions on Electron Devices, 2022).", "limits": "There is no silicon channel, gate metal or fixed charge, and the layer was put at the interface by hand. The potentials have no explicit long-range electrostatics. PET-MAD's energies favour large dipoles more than r²SCAN's do, so it probably exaggerates differences between layers. The slab's free faces can set its gap. The melt's height is fixed by an assumed volume for each oxide, which the added thickness mostly repeats.", "note": "This is one small glass. Its step scatters from glass to glass by 0.6 to 1.2 V, depending on the layer, so only the mean of many is a prediction. A state's shares are as our DFT code divides it among the atoms, and another division would give other shares.", "caution": "Some of these results are doubtful; see the notes after them.", "zero_of_the_shifts": "The blank only adds HfO₂ to HfO₂, which should shift nothing, yet its vacuum step lies 0.26 ± 0.05 V from that of the stack with no layer, for an unknown cause. So the zero of these shifts is unsure by about that much, and those from the blank were mostly more negative than the measured ones.", "threshold_shift_of_all_cells_V": {"mean": -0.45, "standard_error": 0.07, "cells": 126, "mean_from_the_stack_with_no_layer": -0.193}, "r2SCAN": {"vacuum_step_hafnia_less_silica_eV": -0.581, "slab_gap_eV": 3.972, "highest_filled_state_shares": {"O": 0.95, "Si": 0.0, "Hf": 0.02, "Tb": 0.02, "Y": 0.01}, "lowest_empty_state_shares": {"O": 0.6, "Si": 0.34, "Hf": 0.04, "Tb": 0.02, "Y": 0.0}, "threshold_shift_V": -0.509, "largest_force_left_eV_per_angstrom": 0.153, "dopants": {"Tb": {"effective_coordination_number": 5.62, "oxygen_bond_angstrom": 2.301, "share_of_its_oxygens_on_Si": 0.24, "share_of_its_oxygens_on_Hf": 0.76}, "Y": {"effective_coordination_number": 4.79, "oxygen_bond_angstrom": 2.239, "share_of_its_oxygens_on_Si": 0.22, "share_of_its_oxygens_on_Hf": 0.78}}, "Si_O_Si_bridges": 42, "oxygens_on_one_Si": 11, "O_O_bonds": 0}, "structure_from_the_learned_potentials": {"cell_angstrom": [10.5, 10.5, 29.0], "elements": "O O O Si O O Si Si O O O O O O Si O O Si Si O O O Si O O Si Si Si Si O O O Si Si O O O O O O O O O Si O Si O O O O O O Si Si Si O Si O Si O Si O O Si O Si Si O O O O O O O Hf Hf O O O Hf O O O Hf O Hf Hf O O O O Hf O Hf O O Hf O Hf O Hf O O Hf O Hf O O O O O O Hf O O O O Hf Hf Hf O O O O O Hf O Hf O O O Hf Hf Hf O O Hf O Hf O O O O O O Tb Tb O Tb O O O Tb O O O O O O Y Y Tb Tb O", "tags": "01010100010011000111100111110000001010000111001100110011100000001111001121211112211112222111111121111222212212222111221122211112121121122122112111111111111111111111", "positions_angstrom": [[1.491, 1.993, 8.648], [3.062, 3.269, 10.554], [9.067, 2.102, 5.142], [2.325, 6.559, 11.539], [9.126, 8.83, 7.3], [0.108, 8.059, 14.506], [10.117, 4.784, 8.024], [3.852, 3.66, 6.311], [1.049, 8.034, 7.366], [5.007, 8.553, 10.019], [8.272, 7.332, 5.299], [5.706, 0.946, 7.869], [7.482, 2.073, 9.739], [0.492, 10.082, 8.844], [5.2, 6.271, 6.926], [8.322, 10.027, 5.104], [3.523, 3.583, 7.871], [0.776, 0.896, 9.708], [2.175, 4.143, 16.724], [9.172, 3.694, 11.586], [5.954, 7.1, 14.792], [2.605, 4.09, 5.399], [10.39, 8.672, 8.302], [1.728, 0.655, 10.995], [9.112, 6.264, 11.547], [8.634, 2.226, 10.91], [6.334, 9.246, 10.667], [10.057, 5.024, 11.137], [1.323, 4.971, 5.773], [8.034, 4.657, 5.496], [4.728, 7.453, 5.92], [4.507, 6.543, 8.373], [7.152, 0.854, 8.62], [3.943, 8.838, 6.216], [2.696, 7.252, 10.057], [4.949, 4.838, 6.221], [10.15, 4.7, 9.57], [9.481, 3.463, 7.32], [6.614, 1.457, 5.423], [8.233, 0.871, 7.401], [0.058, 4.29, 5.034], [7.158, 9.999, 9.456], [0.61, 2.189, 12.901], [3.89, 7.857, 9.094], [1.112, 4.947, 7.401], [1.286, 8.006, 5.754], [9.909, 1.552, 10.206], [3.056, 1.489, 13.298], [4.82, 10.1, 5.789], [6.773, 6.34, 7.187], [8.203, 1.593, 12.35], [9.837, 7.867, 9.605], [9.26, 3.594, 5.703], [5.319, 1.043, 6.279], [2.688, 2.992, 9.088], [9.802, 8.798, 12.07], [1.674, 0.996, 12.616], [9.29, 6.03, 7.384], [9.034, 8.709, 5.675], [0.013, 8.662, 5.026], [8.076, 6.075, 6.303], [2.578, 8.879, 5.365], [1.52, 6.485, 5.276], [8.101, 0.973, 5.778], [9.261, 5.712, 18.478], [0.565, 8.653, 13.108], [9.034, 7.822, 11.036], [1.086, 5.388, 11.525], [3.565, 8.89, 7.795], [4.25, 2.17, 5.883], [1.724, 7.79, 12.389], [5.934, 10.19, 11.868], [6.893, 5.413, 23.268], [0.432, 7.646, 18.562], [4.181, 5.65, 23.368], [7.337, 8.181, 15.783], [0.781, 5.048, 16.953], [2.123, 4.197, 19.953], [5.657, 4.57, 15.833], [4.297, 1.748, 23.407], [8.205, 0.299, 23.41], [6.127, 0.27, 19.965], [4.891, 3.423, 20.044], [8.376, 2.388, 19.1], [7.404, 9.991, 14.952], [6.962, 7.341, 22.582], [1.399, 3.606, 21.799], [5.259, 7.363, 23.801], [10.478, 3.531, 23.387], [9.45, 0.739, 18.384], [2.622, 1.347, 19.9], [0.704, 5.539, 19.129], [7.449, 8.099, 11.045], [9.379, 2.414, 13.9], [8.285, 1.438, 20.982], [8.279, 6.373, 15.904], [9.555, 9.121, 23.203], [2.074, 6.678, 20.205], [4.025, 5.188, 19.602], [1.551, 0.018, 17.284], [9.223, 4.816, 16.538], [8.021, 8.099, 23.974], [8.308, 6.223, 21.437], [9.171, 5.15, 22.962], [5.688, 1.997, 21.974], [0.933, 1.402, 18.748], [2.711, 2.157, 22.326], [4.891, 5.438, 21.553], [0.781, 10.121, 19.946], [2.327, 5.063, 22.805], [2.976, 0.04, 23.567], [8.48, 9.054, 21.493], [6.383, 3.919, 21.82], [4.197, 10.065, 18.505], [3.251, 9.449, 21.256], [4.404, 2.25, 17.561], [10.254, 6.81, 23.448], [4.17, 8.977, 23.037], [6.041, 2.701, 16.442], [8.472, 0.539, 16.367], [4.628, 3.698, 23.882], [5.489, 0.058, 23.528], [8.016, 3.338, 22.866], [1.8, 2.673, 17.317], [7.559, 3.978, 20.224], [7.572, 5.886, 19.412], [10.193, 3.18, 18.91], [9.382, 1.842, 22.744], [9.104, 4.254, 14.569], [0.203, 0.393, 23.355], [4.334, 7.381, 19.332], [4.505, 1.462, 19.358], [6.825, 0.158, 21.902], [5.645, 8.859, 19.211], [2.79, 7.825, 16.856], [2.874, 7.391, 23.263], [1.684, 0.261, 21.834], [7.466, 7.882, 19.401], [1.29, 6.868, 22.056], [5.795, 8.812, 21.634], [0.354, 1.918, 21.259], [0.078, 5.235, 21.247], [0.832, 8.837, 22.17], [7.871, 3.688, 17.407], [5.644, 3.498, 13.111], [6.177, 1.123, 13.45], [6.748, 5.154, 14.15], [4.989, 1.45, 15.239], [4.625, 6.637, 16.685], [10.026, 1.357, 15.438], [6.031, 8.33, 17.233], [1.199, 10.14, 13.389], [9.386, 9.125, 19.322], [3.514, 5.797, 12.27], [7.548, 2.104, 15.028], [3.194, 5.038, 17.663], [7.112, 1.359, 17.67], [2.703, 3.778, 15.238], [5.814, 5.542, 18.562], [2.936, 1.389, 15.873], [0.8, 8.503, 16.465], [3.54, 3.724, 12.887], [2.495, 8.753, 19.107], [8.945, 9.106, 16.946]]}, "structure_after_r2SCAN": {"cell_angstrom": [10.5, 10.5, 29.0], "elements": "O O O Si O O Si Si O O O O O O Si O O Si Si O O O Si O O Si Si Si Si O O O Si Si O O O O O O O O O Si O Si O O O O O O Si Si Si O Si O Si O Si O O Si O Si Si O O O O O O O Hf Hf O O O Hf O O O Hf O Hf Hf O O O O Hf O Hf O O Hf O Hf O Hf O O Hf O Hf O O O O O O Hf O O O O Hf Hf Hf O O O O O Hf O Hf O O O Hf Hf Hf O O Hf O Hf O O O O O O Tb Tb O Tb O O O Tb O O O O O O Y Y Tb Tb O", "tags": "01010100010011000111100111110000001010000111001100110011100000001111001121211112211112222111111121111222212212222111221122211112121121122122112111111111111111111111", "positions_angstrom": [[1.491, 1.993, 8.648], [3.012, 3.315, 10.532], [9.067, 2.102, 5.142], [2.272, 6.634, 11.458], [9.126, 8.83, 7.3], [-0.225, 8.097, 14.199], [10.117, 4.784, 8.024], [3.852, 3.66, 6.311], [1.049, 8.034, 7.366], [4.969, 8.537, 9.982], [8.272, 7.332, 5.299], [5.706, 0.946, 7.869], [7.454, 2.11, 9.672], [0.472, 10.072, 8.846], [5.2, 6.271, 6.926], [8.322, 10.027, 5.104], [3.523, 3.583, 7.871], [0.771, 0.896, 9.69], [2.164, 4.39, 16.261], [9.122, 3.741, 11.5], [6.005, 7.35, 14.22], [2.605, 4.09, 5.399], [10.39, 8.672, 8.302], [1.717, 0.613, 10.958], [9.074, 6.319, 11.546], [8.639, 2.263, 10.8], [6.292, 9.236, 10.595], [10.034, 5.083, 11.129], [1.323, 4.971, 5.773], [8.034, 4.657, 5.496], [4.728, 7.453, 5.92], [4.507, 6.543, 8.373], [7.152, 0.854, 8.62], [3.943, 8.838, 6.216], [2.594, 7.301, 9.955], [4.949, 4.838, 6.221], [10.133, 4.766, 9.564], [9.481, 3.463, 7.32], [6.614, 1.457, 5.423], [8.233, 0.871, 7.401], [0.058, 4.29, 5.034], [7.175, 9.976, 9.41], [0.642, 2.262, 12.709], [3.852, 7.851, 9.068], [1.112, 4.947, 7.401], [1.286, 8.006, 5.754], [9.906, 1.618, 10.079], [3.073, 1.477, 13.224], [4.82, 10.1, 5.789], [6.773, 6.34, 7.187], [8.26, 1.578, 12.2], [9.804, 7.789, 9.527], [9.26, 3.594, 5.703], [5.319, 1.043, 6.279], [2.668, 3.005, 9.075], [9.729, 8.964, 11.799], [1.68, 1.028, 12.575], [9.29, 6.03, 7.384], [9.034, 8.709, 5.675], [0.013, 8.662, 5.026], [8.076, 6.075, 6.303], [2.578, 8.879, 5.365], [1.52, 6.485, 5.276], [8.101, 0.973, 5.778], [9.23, 6.076, 18.036], [0.42, 8.746, 12.899], [8.966, 7.842, 10.925], [1.057, 5.441, 11.505], [3.565, 8.89, 7.795], [4.25, 2.17, 5.883], [1.617, 7.874, 12.26], [5.877, 10.235, 11.728], [6.817, 5.734, 22.766], [0.446, 7.955, 18.096], [4.105, 5.972, 22.866], [7.357, 8.4, 15.251], [0.753, 5.262, 16.556], [2.041, 4.492, 19.454], [5.592, 4.864, 15.298], [4.221, 2.069, 22.905], [8.129, 0.62, 22.908], [5.998, 0.559, 19.475], [4.807, 3.797, 19.621], [8.301, 2.697, 18.646], [7.4, 10.253, 14.516], [6.886, 7.662, 22.079], [1.323, 3.928, 21.296], [5.183, 7.684, 23.298], [10.403, 3.852, 22.885], [9.369, 1.011, 17.988], [2.561, 1.644, 19.375], [0.677, 5.859, 18.642], [7.373, 8.052, 10.969], [9.399, 2.581, 13.669], [8.183, 1.764, 20.504], [8.188, 6.549, 15.483], [9.479, 9.442, 22.701], [2.092, 6.971, 19.73], [3.948, 5.589, 19.108], [1.438, 0.188, 16.98], [9.2, 5.058, 16.16], [7.945, 8.42, 23.472], [8.232, 6.545, 20.934], [9.095, 5.471, 22.459], [5.612, 2.318, 21.472], [0.834, 1.73, 18.278], [2.635, 2.478, 21.823], [4.815, 5.759, 21.051], [0.706, 10.456, 19.513], [2.251, 5.384, 22.302], [2.9, 0.361, 23.065], [8.404, 9.375, 20.99], [6.307, 4.24, 21.317], [4.144, 10.515, 17.786], [3.196, 9.812, 20.733], [4.441, 2.66, 17.244], [10.178, 7.131, 22.945], [4.094, 9.298, 22.535], [6.026, 3.074, 16.061], [8.367, 0.768, 16.018], [4.552, 4.019, 23.38], [5.413, 0.379, 23.025], [7.94, 3.659, 22.364], [1.866, 2.855, 16.768], [7.485, 4.304, 19.73], [7.494, 6.198, 18.896], [10.104, 3.488, 18.306], [9.306, 2.164, 22.242], [9.212, 4.46, 14.226], [0.127, 0.714, 22.852], [4.279, 7.785, 18.764], [4.474, 1.875, 19.036], [6.749, 0.479, 21.399], [5.594, 9.211, 18.566], [2.751, 8.204, 16.249], [2.798, 7.712, 22.761], [1.608, 0.582, 21.332], [7.343, 8.198, 18.885], [1.215, 7.189, 21.554], [5.72, 9.133, 21.132], [0.261, 2.261, 20.713], [0.005, 5.56, 20.739], [0.757, 9.158, 21.668], [7.745, 4.057, 17.034], [5.708, 3.602, 12.755], [6.159, 1.318, 13.159], [6.805, 5.383, 13.645], [5.071, 1.665, 14.998], [4.551, 6.909, 16.084], [9.983, 1.517, 15.205], [5.97, 8.62, 16.63], [1.086, 10.184, 13.337], [9.341, 9.395, 18.868], [3.523, 5.923, 12.106], [7.565, 2.39, 14.729], [3.142, 5.346, 17.212], [7.055, 1.68, 17.308], [2.669, 4.371, 14.756], [5.717, 5.877, 18.062], [3.259, 1.154, 15.989], [0.717, 8.788, 16.003], [3.544, 3.824, 12.785], [2.422, 9.134, 18.62], [8.861, 9.333, 16.554]]}, "notes_on_the_results": {"known_limit": "Where our DFT code holds a lanthanide's 4f shell in the core, it uses pslibrary's PAW files with an added f projector. That projector was set by agreement with VASP, so a repeat in VASP isn't wholly independent. "}, "run_times": ["melt and quench of 2 cells with the learned potential PET-MAD, 64 runs (164 atoms): 2,499 to 4,549 s each on 4 vCPUs (AMD EPYC, Intel Xeon).", "r²SCAN relaxation in our DFT code, 127 runs (164 atoms): 147 to 1,082 s each on 16 vCPUs (AMD EPYC, Intel Xeon).", "HSE06 single point in our DFT code, 4 runs (164 atoms): 562 to 1,181 s each on 16 vCPUs (AMD EPYC, Intel Xeon)."]}